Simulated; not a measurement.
{"formula": "Rb3Ta(O2)4", "space_group": "I-42m", "property": "electric field gradients and quadrupole couplings", "method": {"name": "r²SCAN", "program": "dft", "known_error": "In our tests on 74 crystals, 83 quadrupole couplings of various elements lay typically 10% from the measured ones, and within 25% four times in five, though small ones can be far off."}, "notes": ["The gradients are for atoms at rest. Vzz is the tensor's principal value of largest size. A coupling is the size of eQVzz/h, for the isotope's tabulated quadrupole moment Q (Stone, IAEA, INDC(NDS)-0833, 2021). A site's number counts its element's sites in the structure's order.", "Spin–orbit coupling is left out, which can move the gradients at and beside Ta. In our tests it moved some heavy elements' by next to nothing, and Bi's in Bi₂Se₃ by over half.", "The remaining notes are on the crystal's structure and ground state.", "In a wide-gap oxide of Ti, V, Nb, Ta, Mo or W, the gap in r²SCAN is typically 0 to 15% below the measured edge of absorption, by our tests."], "values": {"sites": {"Rb1": {"Vzz_1e21_V_per_m2": 1.56, "asymmetry": 0.0, "Vzz_axis": "along c", "isotope": "87Rb", "quadrupole_coupling_size_MHz": 5.03, "highest_NQR_line_MHz": 2.51}, "Rb2": {"Vzz_1e21_V_per_m2": 7.52, "asymmetry": 0.0, "Vzz_axis": "along c", "isotope": "87Rb", "quadrupole_coupling_size_MHz": 24.3, "highest_NQR_line_MHz": 12.1}, "Ta": {"Vzz_1e21_V_per_m2": -27.4, "asymmetry": 0.0, "isotope": "181Ta", "quadrupole_coupling_size_MHz": 2097, "highest_NQR_line_MHz": 449}, "O1": {"Vzz_1e21_V_per_m2": 27.8, "asymmetry": 0.37, "isotope": "17O", "quadrupole_coupling_size_MHz": 17.2, "highest_NQR_line_MHz": 5.03}, "O2": {"Vzz_1e21_V_per_m2": 29.6, "asymmetry": 0.27, "isotope": "17O", "quadrupole_coupling_size_MHz": 18.4, "highest_NQR_line_MHz": 5.43}}}, "structure": {"cell": {"a": 7.096, "c": 7.977}, "sites": [["Rb", "2a", 0, 0, 0], ["Rb", "4d", 0, 0.5, 0.25], ["Ta", "2b", 0, 0, 0.5], ["O", "8i", 0.135, 0.135, 0.3153], ["O", "8i", 0.2045, 0.2045, 0.4809]], "relaxed_in": "r²SCAN", "starting_structure": "a calculated one from the Materials Project"}, "ground_state": {"method": "r²SCAN", "program": "dft", "energy_above_hull_meV_per_atom": 96, "magnetic_order": "none"}, "run_times": {"this_property": ["r²SCAN single point with electric field gradients (12 atoms, 192 k-points): 7 s on 4 vCPUs (AMD EPYC)."]}}